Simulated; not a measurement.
{"formula": "Ca3SiO5", "space_group": "P6_3mc", "property": "Seebeck coefficient against doping and temperature", "of": {"carriers": "holes"}, "method": {"name": "Boltzmann equation at a constant relaxation time, on HSE06's bands with spin–orbit coupling, as our own script fitted them to its levels and r²SCAN's", "program": "The DFT code and BoltzTraP2 26.3.1", "known_error": "In our only tests with gaps over 1 eV in r²SCAN, on three oxides and TiCoSb, whose gaps reach 2.2 eV, it fell short of all 14 measured coefficients, typically by a third."}, "notes": ["BoltzTraP2 interpolated the bands from 86 k-points that symmetry leaves distinct, and misses further points near the edges by about 1 meV.", "Each mass is that of one parabolic band with as many holes and the same conductivity or Seebeck coefficient.", "While one sign of carrier conducts, the coefficient depends on how the relaxation time changes with energy, and not on its length. The second set of values has scattering in proportion to the density of states, which in doped crystals missed measurements by more, nearly always falling short, and sometimes had the wrong sign.", "The highest power factor is sought among the dopings of 10¹⁷ to 10²¹ per cm³ that give the coefficient the carriers' own sign, and leave the Fermi level within 0.5 eV of the gap.", "Doping only moves the Fermi level in the static crystal's bands, which is crude at 10²¹ per cm³. Phonon drag and polarons are left out, and whether the crystal can be so doped or so heated isn't calculated.", "The remaining notes are on the crystal's structure and ground state.", "The gap in r²SCAN is typically 20 to 30% too narrow, by our tests."], "caution": "Some of these results are doubtful; see the notes after them.", "structure": {"cell": {"a": 7.193, "c": 5.464}, "sites": [["Ca", "6c", 0.1511, 0.8489, 0], ["Si", "2b", "1/3", "2/3", 0.464], ["O", "2a", 0, 0, 0.2573], ["O", "2b", "1/3", "2/3", 0.161], ["O", "6c", 0.2095, 0.7905, 0.5631]], "relaxed_in": "r²SCAN", "starting_structure": "a calculated one from the Materials Project"}, "values": {"net_doping_per_cm3": [1e+18, 1e+19, 1e+20, 1e+21], "seebeck_coefficient_microvolt_per_K": {"300 K": [701, 502, 302, 88], "600 K": [730, 532, 332, 121], "900 K": [747, 548, 349, 140]}, "seebeck_coefficient_with_scattering_by_density_of_states_microvolt_per_K": {"300 K": [742, 544, 343, 123], "600 K": [770, 572, 372, 157], "900 K": [785, 587, 387, 176]}, "seebeck_coefficient_by_axis_microvolt_per_K": {"a": {"300 K": [653, 454, 255, 67], "600 K": [709, 511, 313, 122], "900 K": [746, 548, 350, 156]}, "c": {"300 K": [701, 502, 302, 88], "600 K": [730, 532, 332, 121], "900 K": [747, 548, 349, 140]}}, "conductivity_over_relaxation_time_1e18_per_ohm_m_s": {"300 K": [0.017, 0.17, 1.7, 17], "600 K": [0.017, 0.17, 1.7, 16], "900 K": [0.016, 0.16, 1.6, 16]}, "conductivity_over_relaxation_time_by_axis_1e18_per_ohm_m_s": {"a": {"300 K": [3.9e-05, 0.00039, 0.0037, 0.024], "600 K": [2.9e-05, 0.00029, 0.0028, 0.024], "900 K": [2.7e-05, 0.00027, 0.0027, 0.026]}, "c": {"300 K": [0.05, 0.5, 5.0, 50], "600 K": [0.05, 0.5, 4.9, 49], "900 K": [0.049, 0.49, 4.9, 48]}}, "fermi_level_below_the_valence_band_top_eV": {"300 K": [-0.17, -0.11, -0.05, 0.05], "600 K": [-0.36, -0.24, -0.12, 0.04], "900 K": [-0.56, -0.38, -0.19, 0.03]}, "conductivity_mass_in_electron_masses": {"300 K": [1.7, 1.7, 1.7, 1.7], "600 K": [1.7, 1.7, 1.7, 1.7], "900 K": [1.7, 1.7, 1.7, 1.8]}, "seebeck_mass_in_electron_masses": {"300 K": [5.0, 5.0, 4.8, 3.1], "600 K": [3.1, 3.1, 3.0, 2.3], "900 K": [2.4, 2.4, 2.3, 1.9]}, "highest_power_factor_over_relaxation_time_1e10_W_per_m_K2_s": {"300 K": 21, "600 K": 29, "900 K": 34}, "doping_at_that_power_factor_per_cm3": {"300 K": 4e+20, "600 K": 5e+20, "900 K": 6e+20}, "seebeck_coefficient_at_that_power_factor_microvolt_per_K": {"300 K": 188, "600 K": 187, "900 K": 188}, "gap_of_these_bands_eV": 4.37}, "ground_state": {"method": "r²SCAN", "program": "dft", "energy_above_hull_meV_per_atom": 28, "magnetic_order": "none"}, "notes_on_the_results": {"notes": ["The bands are r²SCAN's, corrected by a fit to HSE06's own levels at 36 k-points. Near the edges the fit misses a point that is left out of it by about 1 meV, on average.", "The bands have a gap of 4.37 eV, against a gap of 3.37 eV in r²SCAN with spin–orbit coupling.", "Within 0.3 eV of their top, the valence bands have maxima at K (one valley). Valleys with a barrier of under 15 meV between them count as one.", "The values without an axis are for grains of all orientations side by side. It can conduct under 5% as well in the plane of a and b as it does at best, so the coefficient there is of little use.", "The remaining notes are on the crystal's structure and ground state.", "Another structure of this formula, one from the Materials Project in space group P-1, lies 12 meV per atom below the crystal."]}, "run_times": {"this_property": ["r²SCAN+SOC single point with band energies, 5 runs (18 atoms, 80 k-points): from 20 s (bands at 7 k-points) to 54 s (bands at 84 k-points) on 16 vCPUs (Intel Xeon), summing to 2.6 min.", "Gaussian-process model of a hybrid's correction to the bands, 3 runs: 1 to 2 s each on 4 vCPUs (AMD EPYC), summing to 4 s.", "HSE06+SOC single point with band energies, 3 runs (18 atoms, 3×3×3 k-mesh, light settings): from 4.1 min (bands at 9 k-points) to 10 min (bands at 12 k-points) on 16 vCPUs (Intel Xeon), summing to 20 min.", "BoltzTraP2, band interpolation and Boltzmann transport (18 atoms, 4 bands, 86 irreducible k-points): 3 s on 4 vCPUs (AMD EPYC).", "BoltzTraP2, band interpolation and search for valleys (18 atoms, 4 bands, 86 irreducible k-points): 3 s on 4 vCPUs (AMD EPYC).", "Together these used 6.0 vCPU-hours."]}}